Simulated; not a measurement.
{"material": "P6₃/mmc Zr₃Al₃C₅(0001) on P6₃/mcm Nb₅N₆(0001)", "family": "joints between two conductors", "design": {"substrate": "Nb5N6", "film": "Zr3Al3C5", "fit": 1}, "method": "One abrupt interface between two stoichiometric slabs in vacuum, at 0 K, with the film strained to the substrate. Indices are on the axes of each space group's standard setting. Each crystal was relaxed beforehand in r²SCAN+rVV10 in VASP. The learned potential PET-MAD ranked its faces and endings, and with D3 chose the arrangement, and but for magnetic metals and some other magnets set the film's thinning and inner displacements and each slab's far face, which DFT holds as they are. r²SCAN+rVV10 in our DFT code (PAW, 480 eV, dipole correction) relaxed up to 6 Å on each side of the interface, and the same atoms of each slab alone, for up to three pairs of endings. The values are those of the pair with the highest work of separation less the cost of its two cuts, which is the potential's less what the bare slabs gain in DFT.", "check_against_measurements": {"summary": "The works were compared with published values for 30 pairs. The 6 pairs of solid elements, whose values rest on estimated surface energies, were 0.27 J/m² off (root mean square), but the 24 of a metal on a carbide, nitride or boride, mostly measured as liquid drops and then raised by 28% (the median by which the solid metals' calculated surface energies exceed their liquids' measured surface tensions), were 1.3 J/m² too high on average, and their differences hardly beat predicting none (1.15 against 1.26 J/m²). The work functions of 41 faces, nearly all of elements, were 0.31 eV off, and 0.11 eV too low on average. Works between other compounds, and the distance, are unchecked. About a fifth of the library was added after this comparison: most of its magnets, ordered alloys and semimetals, every crystal of over 24 atoms, and those with Pr, Nd or a noble gas.", "properties": {"work of separation": {"bar": "missed, with an error in a change of 1.18 J/m², against a bar of 0.45 and 1.44 for predicting no change", "least_change_taken_as_resolved": "1.45 J/m²"}, "contact potential": {"bar": "missed, with an error in a change of 0.41 eV, against a bar of 0.30 and 0.82 for predicting no change", "least_change_taken_as_resolved": "0.45 eV"}}}, "warnings": ["Nothing tests how far the two crystals would react in time, or whether this interface could be grown. Other faces, endings or oxygen contents can give very different values."], "caution": "Some of these results are doubtful; see the notes after them.", "substrate": {"formula": "Nb5N6", "space_group": "P6_3/mcm", "lattice_lengths_A": [5.2, 5.2, 10.387], "face": "(0001)", "cells_in_the_ending": 1, "outer_planes_before_relaxing": "Nb, N₃ at 1.3 Å, Nb₃ at 2.6 Å (the cut goes through a plane of Nb₂, and leaves it partly filled, with Nb)", "on_the_relaxed_bare_face": "each element's outermost atom lies at a depth of 0.0 Å for Nb and 0.9 Å for N", "bare_work_function_eV": 3.51}, "film": {"formula": "Zr3Al3C5", "space_group": "P6_3/mmc", "lattice_lengths_A": [3.344, 3.344, 27.586], "face": "(0001)", "cells_in_the_ending": 1, "outer_planes_before_relaxing": "AlC, Al at 2.0 Å, C at 2.7 Å", "on_the_relaxed_bare_face": "each element's outermost atom lies at a depth of 0.0 Å for Al, 0.2 Å for C and 4.4 Å for Zr", "note": "The lattice lengths are the unstrained crystal's, and the bare levels the strained film's.", "bare_work_function_eV": 4.65}, "fit": "7 cells of Zr₃Al₃C₅(0001) on 3 of Nb₅N₆(0001), with [1-540] along [1-100], in 70.2 Å² and 176 atoms; the film is strained by +1.8% and +1.8% in the plane and −0.9% along its normal", "values": {"work_of_separation_J_per_m2": 2.5, "shortest_distance_across_A": 2.08, "contact_potential_eV": 1.13}, "standard_errors": {}, "definitions": {"work_of_separation_J_per_m2": "The energy to part the interface into two relaxed slabs, with the film still strained.", "shortest_distance_across_A": "The shortest distance between an atom of the substrate and one of the film.", "contact_potential_eV": "The film's work function less the substrate's, on the bare faces that join."}, "search": ["the learned potential PET-MAD, with D3's dispersion, relaxed 64 placings of 2 pairs of endings, and has a work of separation of 2.46 J/m² for this one", "Nb₅N₆ ends, before relaxing and in one cell of its face, in Nb, N₃ at 1.3 Å, Nb₃ at 2.6 Å (the cut goes through a plane of Nb₂, and leaves it partly filled, with Nb)", "Zr₃Al₃C₅ ends, before relaxing and in one cell of its face, in AlC, Al at 2.0 Å, C at 2.7 Å"], "other_endings": ["in the same DFT with Zr₃Al₃C₅ ending in Al, C at 0.7 Å, Zr at 2.3 Å, which ranks 0.95 J/m² behind: contact potential −0.74 eV and work of separation 1.59 J/m², with a bare work function of 2.78 eV for Zr₃Al₃C₅ and Al–Nb nearest across (its joined cell's furthest atom, of C, moved 0.34 Å)"], "bonding": "shortest distance across 2.08 Å (C–Nb, the film's atom first); contacts within 1.17 times their covalent radii and 0.7 Å of both atoms' shortest: C–Nb 10.0 per nm² at 2.08–2.77 Å, Al–Nb 5.7 per nm² at 2.60–2.85 Å", "structure": {"cell_A": [[0.0, 9.006, 0.0], [-7.8, -4.503, 0.0], [0.0, 0.0, 43.2]], "symbols": "Nb N N N Nb Nb Nb N N N Nb Nb N N N Nb Nb Nb N N N Nb Nb N N N Nb Nb Nb N N N Nb Nb N N N Nb Nb Nb N N N Nb Nb N N N Nb Nb Nb N N N Nb Nb N N N Nb Nb Nb N N N Nb Nb N N N Nb Nb Nb N N N Nb Nb N N N Nb Nb Nb N N N Nb Nb N N N Nb Nb Nb N N N Nb Al C Zr C Zr C Zr C Al Al C Al C Zr C Zr C Zr C Al Al C Al C Zr C Zr C Zr C Al Al C Al C Zr C Zr C Zr C Al Al C Al C Zr C Zr C Zr C Al Al C Al C Zr C Zr C Zr C Al Al C Al C Zr C Zr C Zr C Al Al C", "substrate_atoms": 99, "positions_from_the_learned_potential_A": [[-2.6, 1.5, 7.28], [-0.92, 1.51, 8.18], [-3.44, 2.94, 8.17], [-3.43, 0.04, 8.18], [-6.92, 3.05, 9.53], [-1.69, -0.04, 9.53], [-4.38, 1.48, 9.53], [-3.43, 0.01, 10.84], [-0.89, 1.52, 10.84], [-3.47, 2.96, 10.84], [-5.2, 3.0, 12.11], [-2.6, 1.5, 12.12], [-1.77, -0.0, 13.39], [-6.91, 2.97, 13.39], [-4.32, 1.53, 13.39], [-0.84, 1.46, 14.72], [-3.51, 0.0, 14.72], [-3.44, 3.04, 14.72], [-6.91, 2.97, 16.05], [-4.32, 1.53, 16.05], [-1.77, -0.0, 16.05], [-2.6, 1.5, 17.31], [-5.2, 3.0, 17.33], [-0.88, 1.52, 18.58], [-3.48, 2.97, 18.57], [-3.44, 0.0, 18.57], [-6.92, 3.05, 19.93], [-1.69, -0.04, 19.89], [-4.39, 1.48, 19.89], [-3.44, 0.05, 21.19], [-0.92, 1.5, 21.19], [-3.44, 2.95, 21.19], [-2.6, 1.5, 22.16], [-5.2, 6.0, 7.28], [-3.52, 6.01, 8.18], [-6.04, -1.56, 8.17], [-6.03, 4.54, 8.18], [-1.72, 3.05, 9.53], [-4.29, 4.46, 9.53], [-6.98, -3.02, 9.53], [-6.03, 4.51, 10.84], [-3.49, 6.03, 10.84], [-6.07, -1.54, 10.84], [-7.8, -1.5, 12.11], [-5.2, 6.0, 12.12], [-4.37, 4.5, 13.39], [-1.72, 2.97, 13.39], [-6.91, -2.97, 13.39], [-3.44, 5.96, 14.72], [-6.11, 4.5, 14.72], [-6.04, -1.46, 14.72], [-1.72, 2.97, 16.05], [-6.91, -2.97, 16.05], [-4.37, 4.5, 16.05], [-5.2, 6.0, 17.33], [-7.8, -1.51, 17.33], [-3.49, 6.04, 18.6], [-6.08, -1.54, 18.6], [-6.03, 4.51, 18.6], [-1.72, 3.06, 19.89], [-4.29, 4.48, 19.94], [-6.97, -3.03, 19.94], [-6.0, 4.54, 21.26], [-3.54, 6.04, 21.26], [-6.06, -1.59, 21.27], [-5.2, 6.0, 22.33], [-7.8, 1.5, 7.28], [-6.12, 1.51, 8.18], [-0.84, 7.45, 8.17], [-0.83, 4.54, 8.18], [-4.32, -1.45, 9.53], [-6.89, -0.04, 9.53], [-1.78, 5.99, 9.53], [-0.83, 4.51, 10.84], [-6.09, 1.52, 10.84], [-0.87, 7.47, 10.84], [-2.6, 7.5, 12.11], [-7.8, 1.5, 12.12], [-6.97, -0.0, 13.39], [-4.32, -1.53, 13.39], [-1.72, 6.04, 13.39], [-6.04, 1.46, 14.72], [-0.91, 4.5, 14.72], [-0.84, 7.55, 14.72], [-4.32, -1.53, 16.05], [-1.72, 6.04, 16.05], [-6.97, -0.0, 16.05], [-7.8, 1.5, 17.32], [-2.61, -1.51, 17.33], [-6.1, 1.53, 18.59], [-0.88, 7.46, 18.59], [-0.83, 4.52, 18.59], [-4.34, -1.46, 19.94], [-6.9, -0.04, 19.93], [-1.79, 5.99, 19.93], [-0.83, 4.58, 21.24], [-6.16, 1.49, 21.24], [-0.82, 7.43, 21.24], [-0.01, 6.0, 22.29], [-4.05, 2.78, 35.92], [-5.54, 4.07, 35.51], [-5.91, 2.14, 33.72], [-4.05, 2.78, 32.54], [-5.54, 4.07, 31.15], [-5.91, 2.14, 29.78], [-4.04, 2.79, 28.54], [-5.53, 4.07, 27.01], [-5.82, 2.14, 26.34], [-5.57, 3.95, 24.28], [-5.97, 2.06, 24.33], [-6.28, 0.21, 35.92], [-7.76, 1.49, 35.51], [-0.34, 4.07, 33.72], [-6.28, 0.21, 32.54], [-7.76, 1.49, 31.15], [-0.34, 4.07, 29.78], [-6.28, 0.19, 28.54], [-7.76, 1.49, 26.97], [-0.38, 3.99, 26.34], [-7.76, 1.49, 24.87], [-0.37, 4.16, 24.33], [-2.94, -0.43, 35.92], [-4.42, 0.85, 35.51], [-4.79, -1.08, 33.72], [-2.94, -0.44, 32.54], [-4.42, 0.85, 31.15], [-4.79, -1.08, 29.78], [-2.95, -0.43, 28.54], [-4.4, 0.81, 26.96], [-4.8, -1.14, 26.26], [-4.52, 0.75, 24.27], [-4.8, -1.19, 24.24], [-0.71, 2.14, 35.92], [-2.19, 3.42, 35.51], [-2.57, 1.49, 33.72], [-0.71, 2.14, 32.54], [-2.19, 3.42, 31.15], [-2.56, 1.49, 29.78], [-0.71, 2.12, 28.54], [-2.24, 3.42, 26.96], [-2.56, 1.49, 26.26], [-2.23, 3.55, 24.27], [-2.57, 1.49, 24.25], [-5.16, 6.0, 35.92], [-6.65, -1.72, 35.51], [-7.02, -3.65, 33.72], [-5.17, 5.99, 32.54], [-6.65, -1.72, 31.15], [-7.02, -3.65, 29.78], [-5.17, 5.99, 28.54], [-6.65, -1.73, 27.01], [-6.97, -3.64, 26.26], [-6.73, -1.64, 24.29], [-6.93, -3.61, 24.23], [-1.82, 5.35, 35.92], [-3.31, 6.64, 35.51], [-3.68, 4.71, 33.72], [-1.82, 5.35, 32.54], [-3.31, 6.64, 31.15], [-3.68, 4.71, 29.78], [-1.84, 5.36, 28.54], [-3.31, 6.64, 27.02], [-3.72, 4.75, 26.26], [-3.2, 6.66, 24.26], [-3.77, 4.76, 24.24], [-7.39, 3.42, 35.92], [-1.08, 0.21, 35.51], [-1.45, 7.28, 33.72], [-7.39, 3.42, 32.54], [-1.08, 0.21, 31.15], [-1.45, 7.28, 29.78], [-7.38, 3.43, 28.54], [-1.05, 0.24, 26.96], [-1.5, 7.36, 26.34], [-0.95, 0.17, 24.24], [-1.35, 7.26, 24.32]], "relaxed_positions_A": [[-2.6, 1.5, 7.28], [-0.92, 1.51, 8.18], [-3.44, 2.94, 8.17], [-3.43, 0.04, 8.18], [-6.92, 3.05, 9.53], [-1.69, -0.04, 9.53], [-4.38, 1.48, 9.53], [-3.43, 0.01, 10.84], [-0.89, 1.52, 10.84], [-3.47, 2.96, 10.84], [-5.2, 3.0, 12.11], [-2.6, 1.5, 12.12], [-1.77, 0.0, 13.39], [-6.91, 2.97, 13.39], [-4.32, 1.53, 13.39], [-0.84, 1.46, 14.72], [-3.51, 0.0, 14.72], [-3.44, 3.04, 14.72], [-6.91, 2.97, 16.05], [-4.32, 1.53, 16.05], [-1.77, 0.0, 16.05], [-2.59, 1.51, 17.36], [-5.2, 3.0, 17.29], [-0.88, 1.52, 18.54], [-3.47, 2.98, 18.54], [-3.45, 0.0, 18.54], [-6.92, 3.05, 19.9], [-1.69, -0.05, 19.86], [-4.41, 1.48, 19.86], [-3.44, 0.04, 21.16], [-0.93, 1.5, 21.16], [-3.45, 2.95, 21.16], [-2.61, 1.5, 22.13], [-5.2, 6.0, 7.28], [-3.52, 6.01, 8.18], [-6.04, -1.56, 8.17], [-6.03, 4.54, 8.18], [-1.72, 3.05, 9.53], [-4.29, 4.46, 9.53], [-6.98, -3.02, 9.53], [-6.03, 4.51, 10.84], [-3.49, 6.03, 10.84], [-6.07, -1.54, 10.84], [-7.8, -1.5, 12.11], [-5.2, 6.0, 12.12], [-4.37, 4.5, 13.39], [-1.72, 2.97, 13.39], [-6.91, -2.97, 13.39], [-3.44, 5.96, 14.72], [-6.11, 4.5, 14.72], [-6.04, -1.46, 14.72], [-1.72, 2.97, 16.05], [-6.91, -2.97, 16.05], [-4.37, 4.5, 16.05], [-5.2, 6.01, 17.37], [-7.79, -1.51, 17.3], [-3.49, 6.03, 18.56], [-6.08, -1.53, 18.57], [-6.03, 4.51, 18.56], [-1.72, 3.07, 19.86], [-4.29, 4.48, 19.9], [-6.98, -3.03, 19.9], [-5.99, 4.54, 21.22], [-3.54, 6.05, 21.22], [-6.08, -1.59, 21.22], [-5.21, 6.0, 22.29], [-7.8, 1.5, 7.28], [-6.12, 1.51, 8.18], [-0.84, 7.45, 8.17], [-0.83, 4.54, 8.18], [-4.32, -1.45, 9.53], [-6.89, -0.04, 9.53], [-1.78, 5.99, 9.53], [-0.83, 4.51, 10.84], [-6.09, 1.52, 10.84], [-0.87, 7.47, 10.84], [-2.6, 7.5, 12.11], [-7.8, 1.5, 12.12], [-6.97, 0.0, 13.39], [-4.32, -1.53, 13.39], [-1.72, 6.04, 13.39], [-6.04, 1.46, 14.72], [-0.91, 4.5, 14.72], [-0.84, 7.55, 14.72], [-4.32, -1.53, 16.05], [-1.72, 6.04, 16.05], [-6.97, 0.0, 16.05], [-7.8, 1.51, 17.37], [-2.6, -1.51, 17.3], [-6.09, 1.52, 18.55], [-0.87, 7.48, 18.55], [-0.84, 4.51, 18.55], [-4.34, -1.45, 19.91], [-6.9, -0.04, 19.9], [-1.79, 5.99, 19.9], [-0.83, 4.58, 21.18], [-6.17, 1.49, 21.18], [-0.82, 7.42, 21.19], [-0.01, 6.0, 22.28], [-4.06, 2.78, 35.89], [-5.55, 4.06, 35.48], [-5.92, 2.13, 33.7], [-4.06, 2.78, 32.51], [-5.55, 4.06, 31.12], [-5.92, 2.13, 29.75], [-4.05, 2.79, 28.53], [-5.54, 4.07, 27.0], [-5.82, 2.16, 26.31], [-5.59, 3.95, 24.23], [-6.0, 2.06, 24.3], [-6.29, 0.21, 35.89], [-7.78, 1.49, 35.48], [-0.35, 4.06, 33.7], [-6.29, 0.2, 32.51], [-7.78, 1.49, 31.12], [-0.35, 4.06, 29.75], [-6.29, 0.19, 28.52], [-7.78, 1.5, 26.95], [-0.38, 3.97, 26.31], [-7.77, 1.5, 24.88], [-0.38, 4.18, 24.29], [-2.95, -0.44, 35.89], [-4.43, 0.85, 35.48], [-4.81, -1.08, 33.7], [-2.95, -0.44, 32.51], [-4.43, 0.85, 31.12], [-4.81, -1.08, 29.75], [-2.97, -0.44, 28.53], [-4.41, 0.81, 26.92], [-4.81, -1.15, 26.23], [-4.55, 0.75, 24.27], [-4.81, -1.19, 24.2], [-0.72, 2.14, 35.89], [-2.21, 3.42, 35.48], [-2.58, 1.49, 33.7], [-0.72, 2.13, 32.51], [-2.21, 3.42, 31.12], [-2.58, 1.49, 29.75], [-0.71, 2.11, 28.53], [-2.25, 3.43, 26.92], [-2.57, 1.49, 26.24], [-2.24, 3.57, 24.26], [-2.58, 1.49, 24.21], [-5.18, 6.0, 35.89], [-6.66, -1.73, 35.48], [-7.04, -3.66, 33.7], [-5.18, 5.99, 32.51], [-6.66, -1.73, 31.12], [-7.03, -3.66, 29.75], [-5.18, 5.99, 28.53], [-6.66, -1.73, 27.0], [-6.97, -3.63, 26.23], [-6.74, -1.63, 24.23], [-6.94, -3.6, 24.19], [-1.83, 5.35, 35.89], [-3.32, 6.64, 35.48], [-3.69, 4.71, 33.7], [-1.84, 5.35, 32.51], [-3.32, 6.64, 31.12], [-3.69, 4.71, 29.75], [-1.85, 5.36, 28.52], [-3.33, 6.64, 27.01], [-3.75, 4.75, 26.23], [-3.2, 6.66, 24.21], [-3.79, 4.77, 24.2], [-7.41, 3.42, 35.89], [-1.09, 0.2, 35.48], [-1.46, 7.28, 33.7], [-7.41, 3.42, 32.51], [-1.09, 0.2, 31.12], [-1.46, 7.28, 29.75], [-7.39, 3.42, 28.52], [-1.07, 0.24, 26.92], [-1.53, 7.36, 26.31], [-0.95, 0.16, 24.24], [-1.36, 7.25, 24.29]], "largest_force_eV_per_A": 0.072}, "notes_on_the_results": {"warnings": ["Zr₃Al₃C₅ has few states at its Fermi level, which its faces, strain or doping can therefore move, and it's calculated without spin–orbit coupling."]}, "run_times": ["structure search with the learned potential PET-MAD and D3 (176 atoms): 435 s on 16 vCPUs (AMD EPYC).", "r²SCAN+rVV10 relaxation of a slab in our DFT code, 4 runs (77 to 176 atoms): 45 to 394 s each on 16 vCPUs (AMD EPYC, Intel Xeon).", "r²SCAN+rVV10 single point of a slab in our DFT code, 2 runs (176 atoms): 468 to 560 s each on 60 vCPUs (Intel Xeon).", "r²SCAN+rVV10 relaxation of a slab in our DFT code (99 atoms): 202 s on 16 vCPUs (AMD EPYC).", "r²SCAN+rVV10 single point of a slab in our DFT code (99 atoms): 1,276 s on 16 vCPUs (Intel Xeon).", "r²SCAN+rVV10 single point of a slab in our DFT code, 2 runs (77 atoms): 70 to 80 s each on 16 vCPUs (AMD EPYC)."]}